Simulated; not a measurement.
{"material": "Pnma Ni₂Si(001) on Fm-3m LaBi(100)", "family": "joints between two conductors", "design": {"substrate": "LaBi", "film": "Ni2Si", "fit": 1}, "method": "One abrupt interface between two stoichiometric slabs in vacuum, at 0 K, with the film strained to the substrate. Indices are on the axes of each space group's standard setting. Each crystal was relaxed beforehand in r²SCAN+rVV10 in VASP. The learned potential PET-MAD ranked its faces and endings, and with D3 chose the arrangement, and but for magnetic metals and some other magnets set the film's thinning and inner displacements and each slab's far face, which DFT holds as they are. r²SCAN+rVV10 in our DFT code (PAW, 480 eV, dipole correction) relaxed up to 6 Å on each side of the interface, and the same atoms of each slab alone, for up to three pairs of endings. The values are those of the pair with the highest work of separation less the cost of its two cuts, which is the potential's less what the bare slabs gain in DFT.", "check_against_measurements": {"summary": "The works were compared with published values for 30 pairs. The 6 pairs of solid elements, whose values rest on estimated surface energies, were 0.27 J/m² off (root mean square), but the 24 of a metal on a carbide, nitride or boride, mostly measured as liquid drops and then raised by 28% (the median by which the solid metals' calculated surface energies exceed their liquids' measured surface tensions), were 1.3 J/m² too high on average, and their differences hardly beat predicting none (1.15 against 1.26 J/m²). The work functions of 41 faces, nearly all of elements, were 0.31 eV off, and 0.11 eV too low on average. Works between other compounds, and the distance, are unchecked. About a fifth of the library was added after this comparison: most of its magnets, ordered alloys and semimetals, every crystal of over 24 atoms, and those with Pr, Nd or a noble gas.", "properties": {"work of separation": {"bar": "missed, with an error in a change of 1.18 J/m², against a bar of 0.45 and 1.44 for predicting no change", "least_change_taken_as_resolved": "1.45 J/m²"}, "contact potential": {"bar": "missed, with an error in a change of 0.41 eV, against a bar of 0.30 and 0.82 for predicting no change", "least_change_taken_as_resolved": "0.45 eV"}}}, "warnings": ["Nothing tests how far the two crystals would react in time, or whether this interface could be grown. Other faces, endings or oxygen contents can give very different values."], "caution": "Some of these results are doubtful; see the notes after them.", "substrate": {"formula": "LaBi", "space_group": "Fm-3m", "lattice_lengths_A": [6.63, 6.63, 6.63], "face": "(100)", "cells_in_the_ending": 1, "outer_planes_before_relaxing": "LaBi, LaBi at 3.3 Å", "on_the_relaxed_bare_face": "each element's outermost atom lies at a depth of 0.0 Å for Bi and 0.2 Å for La", "bare_work_function_eV": 3.82}, "film": {"formula": "Ni2Si", "space_group": "Pnma", "lattice_lengths_A": [4.913, 3.698, 6.996], "face": "(001)", "cells_in_the_ending": 1, "outer_planes_before_relaxing": "Ni, Si at 0.4 Å, Ni at 1.0 Å, Ni at 1.6 Å", "on_the_relaxed_bare_face": "each element's outermost atom lies at a depth of 0.0 Å for Ni and 0.2 Å for Si", "note": "The lattice lengths are the unstrained crystal's, and the bare levels the strained film's.", "bare_work_function_eV": 4.62}, "fit": "4 cells of Ni₂Si(001) on 3 of LaBi(100), with [100] along [011], in 65.9 Å² and 120 atoms; the film is strained by −4.6% and −4.9% in the plane and +4.8% along its normal", "values": {"work_of_separation_J_per_m2": 1.77, "shortest_distance_across_A": 2.6, "contact_potential_eV": 0.8}, "standard_errors": {"work_of_separation_J_per_m2": 0.07, "contact_potential_eV": 0.1, "shortest_distance_across_A": 0.05}, "definitions": {"work_of_separation_J_per_m2": "The energy to part the interface into two relaxed slabs, with the film still strained.", "shortest_distance_across_A": "The shortest distance between an atom of the substrate and one of the film.", "contact_potential_eV": "The film's work function less the substrate's, on the bare faces that join.", "standard_errors": "Rough allowances for tied endings, a field in a slab, charge in r²SCAN's bands or a semimetal's gap on the k-mesh. They aren't statistical, and leave out the method's own error."}, "search": ["the learned potential PET-MAD, with D3's dispersion, relaxed 30 placings of 3 pairs of endings, and has a work of separation of 1.98 J/m² for this one", "LaBi ends, before relaxing and in one cell of its face, in LaBi, LaBi at 3.3 Å", "Ni₂Si ends, before relaxing and in one cell of its face, in Ni, Si at 0.4 Å, Ni at 1.0 Å, Ni at 1.6 Å"], "other_endings": ["in the same DFT with Ni₂Si ending in Ni, Si at 0.6 Å, Ni at 1.0 Å, Ni at 1.9 Å, which ranks 0.04 J/m² behind: contact potential +0.89 eV and work of separation 1.91 J/m², with a bare work function of 4.71 eV for Ni₂Si and Ni–Bi nearest across (its joined cell's furthest atom, of Bi, moved 0.36 Å)", "in the same DFT with Ni₂Si ending in Si, Ni at 0.4 Å, Ni at 1.2 Å, Si at 1.6 Å, which ranks 0.43 J/m² behind: contact potential +1.28 eV and work of separation 1.50 J/m², with a bare work function of 5.10 eV for Ni₂Si and Ni–La nearest across (its joined cell's furthest atom, of Si, moved 0.47 Å)", "another pair of endings ties with the first, in this ranking or in the potential's alone, so its values could have come first"], "bonding": "shortest distance across 2.60 Å (Ni–Bi, the film's atom first); contacts within 1.17 times their covalent radii and 0.7 Å of both atoms' shortest: Ni–Bi 6.1 per nm² at 2.60–2.72 Å, Ni–La 10.6 per nm² at 2.95–3.53 Å, Si–La 6.1 per nm² at 3.03–3.25 Å", "structure": {"cell_A": [[4.688, 0.0, 0.0], [0.0, 14.065, 0.0], [0.0, 0.0, 40.32]], "symbols": "La Bi La Bi La Bi La Bi La Bi La Bi La Bi La Bi La Bi La Bi La Bi La Bi Ni Si Ni Ni Si Ni Ni Si Ni Ni Si Ni Ni Si Ni Ni Si Ni Ni Si Ni Ni Si Ni Ni Si Ni Ni Si Ni Ni Si Ni Ni Si Ni Ni Si Ni Ni Si Ni Ni Si Ni Ni Si Ni Ni Si Ni Ni Si Ni Ni Si Ni Ni Si Ni Ni Si Ni Ni Si Ni Ni Si Ni Ni Si Ni Ni Si Ni Ni Si Ni Ni Si Ni Ni Si Ni Ni Si Ni Ni Si Ni Ni Si Ni Ni Si Ni", "substrate_atoms": 24, "positions_from_the_learned_potential_A": [[2.34, 2.36, 7.42], [4.68, 0.02, 7.29], [4.69, 0.01, 10.57], [2.34, 2.35, 10.63], [2.32, 2.37, 13.84], [4.66, 14.06, 13.96], [4.64, 0.24, 17.31], [2.28, 2.45, 17.02], [2.34, 7.05, 7.42], [4.68, 4.7, 7.29], [4.69, 4.7, 10.57], [2.34, 7.04, 10.63], [2.31, 7.03, 13.85], [4.65, 4.7, 13.9], [4.62, 4.69, 17.34], [2.28, 6.94, 17.03], [2.34, 11.74, 7.42], [4.68, 9.39, 7.29], [4.69, 9.39, 10.57], [2.34, 11.73, 10.63], [2.33, 11.73, 13.99], [4.66, 9.39, 13.96], [4.65, 9.17, 17.3], [2.39, 11.73, 17.48], [1.74, 1.19, 33.03], [4.03, 1.19, 32.84], [0.49, 2.94, 31.96], [2.85, 2.94, 31.72], [1.69, 1.19, 30.76], [4.06, 1.19, 30.42], [0.91, 2.94, 29.5], [3.34, 2.94, 29.18], [2.2, 1.19, 28.38], [4.54, 1.19, 27.91], [1.01, 2.95, 27.15], [3.25, 2.94, 26.77], [1.69, 1.18, 25.88], [3.94, 1.17, 25.51], [0.43, 2.94, 24.71], [2.77, 2.96, 24.26], [1.62, 1.22, 23.47], [4.04, 1.24, 23.13], [0.94, 2.95, 22.15], [3.32, 2.96, 21.75], [2.14, 1.14, 20.94], [4.49, 1.1, 20.63], [0.96, 2.84, 19.74], [3.26, 2.84, 19.42], [1.74, 4.7, 33.03], [4.03, 4.7, 32.84], [0.49, 6.46, 31.96], [2.85, 6.46, 31.72], [1.69, 4.7, 30.76], [4.06, 4.7, 30.42], [0.91, 6.46, 29.5], [3.34, 6.46, 29.18], [2.2, 4.7, 28.38], [4.54, 4.7, 27.91], [1.01, 6.46, 27.15], [3.25, 6.45, 26.77], [1.69, 4.69, 25.88], [3.94, 4.68, 25.51], [0.43, 6.44, 24.72], [2.77, 6.4, 24.26], [1.62, 4.69, 23.43], [4.07, 4.68, 23.08], [0.94, 6.42, 22.15], [3.32, 6.41, 21.76], [2.13, 4.69, 20.73], [4.49, 4.69, 20.55], [0.97, 6.54, 19.73], [3.27, 6.54, 19.42], [1.74, 8.22, 33.03], [4.03, 8.22, 32.84], [0.49, 9.98, 31.96], [2.85, 9.98, 31.72], [1.69, 8.22, 30.76], [4.06, 8.22, 30.42], [0.91, 9.98, 29.5], [3.34, 9.98, 29.18], [2.2, 8.22, 28.38], [4.54, 8.22, 27.91], [1.01, 9.98, 27.15], [3.25, 9.97, 26.77], [1.69, 8.21, 25.88], [3.94, 8.2, 25.51], [0.4, 9.95, 24.76], [2.75, 9.92, 24.28], [1.62, 8.15, 23.48], [4.04, 8.14, 23.13], [0.9, 9.92, 22.31], [3.31, 9.92, 21.93], [2.14, 8.23, 20.95], [4.49, 8.28, 20.64], [0.99, 10.08, 19.96], [3.19, 10.12, 19.54], [1.74, 11.74, 33.03], [4.03, 11.74, 32.84], [0.49, 13.49, 31.96], [2.85, 13.49, 31.72], [1.69, 11.74, 30.76], [4.06, 11.73, 30.42], [0.91, 13.49, 29.5], [3.34, 13.49, 29.18], [2.2, 11.73, 28.38], [4.54, 11.73, 27.91], [1.01, 13.5, 27.15], [3.25, 13.48, 26.77], [1.69, 11.73, 25.88], [3.94, 11.71, 25.51], [0.4, 13.49, 24.76], [2.75, 13.52, 24.28], [1.58, 11.72, 23.55], [4.01, 11.72, 23.2], [0.9, 13.51, 22.31], [3.31, 13.52, 21.92], [2.13, 11.72, 21.23], [4.47, 11.71, 20.84], [0.98, 13.36, 19.96], [3.19, 13.32, 19.54]], "relaxed_positions_A": [[2.34, 2.36, 7.42], [4.68, 0.02, 7.29], [4.69, 0.01, 10.57], [2.34, 2.35, 10.63], [2.36, 2.37, 13.86], [4.72, 14.06, 13.92], [4.77, 0.17, 17.27], [2.41, 2.43, 17.03], [2.34, 7.05, 7.42], [4.68, 4.7, 7.29], [4.69, 4.7, 10.57], [2.34, 7.04, 10.63], [2.36, 7.02, 13.86], [4.71, 4.7, 13.88], [4.75, 4.69, 17.31], [2.41, 6.96, 17.03], [2.34, 11.74, 7.42], [4.68, 9.39, 7.29], [4.69, 9.39, 10.57], [2.34, 11.73, 10.63], [2.37, 11.73, 13.98], [4.72, 9.4, 13.92], [4.77, 9.21, 17.26], [2.49, 11.72, 17.47], [1.68, 1.19, 33.14], [3.96, 1.19, 32.94], [0.43, 2.95, 32.06], [2.78, 2.95, 31.82], [1.62, 1.19, 30.86], [3.99, 1.19, 30.52], [0.85, 2.95, 29.6], [3.28, 2.95, 29.28], [2.13, 1.19, 28.48], [4.47, 1.19, 28.01], [0.94, 2.95, 27.25], [3.18, 2.94, 26.88], [1.63, 1.18, 25.98], [3.87, 1.17, 25.61], [0.37, 2.94, 24.82], [2.72, 2.96, 24.31], [1.53, 1.21, 23.6], [3.98, 1.23, 23.17], [0.93, 2.95, 22.26], [3.34, 2.95, 21.79], [2.1, 1.16, 21.04], [4.44, 1.11, 20.65], [0.95, 2.85, 19.84], [3.22, 2.86, 19.47], [1.68, 4.71, 33.14], [3.96, 4.71, 32.94], [0.43, 6.46, 32.06], [2.78, 6.46, 31.82], [1.62, 4.71, 30.86], [3.99, 4.71, 30.52], [0.85, 6.46, 29.6], [3.28, 6.46, 29.28], [2.13, 4.71, 28.48], [4.47, 4.71, 28.01], [0.94, 6.47, 27.25], [3.18, 6.46, 26.88], [1.63, 4.7, 25.98], [3.87, 4.69, 25.61], [0.37, 6.44, 24.82], [2.72, 6.42, 24.31], [1.53, 4.69, 23.57], [3.99, 4.69, 23.11], [0.93, 6.43, 22.26], [3.34, 6.43, 21.79], [2.11, 4.69, 20.88], [4.48, 4.69, 20.57], [0.95, 6.53, 19.84], [3.22, 6.52, 19.47], [1.68, 8.22, 33.14], [3.96, 8.22, 32.94], [0.43, 9.98, 32.06], [2.78, 9.98, 31.82], [1.62, 8.22, 30.86], [3.99, 8.22, 30.52], [0.85, 9.98, 29.6], [3.28, 9.98, 29.28], [2.13, 8.22, 28.48], [4.47, 8.22, 28.01], [0.94, 9.98, 27.25], [3.18, 9.97, 26.88], [1.63, 8.21, 25.98], [3.87, 8.2, 25.61], [0.35, 9.96, 24.86], [2.7, 9.93, 24.33], [1.53, 8.17, 23.6], [3.98, 8.15, 23.17], [0.87, 9.93, 22.39], [3.31, 9.93, 21.94], [2.1, 8.22, 21.04], [4.44, 8.27, 20.65], [0.96, 10.05, 20.04], [3.13, 10.1, 19.56], [1.68, 11.74, 33.14], [3.96, 11.74, 32.94], [0.43, 13.5, 32.06], [2.78, 13.5, 31.82], [1.62, 11.74, 30.86], [3.99, 11.74, 30.52], [0.85, 13.5, 29.6], [3.28, 13.5, 29.28], [2.13, 11.74, 28.48], [4.47, 11.74, 28.01], [0.94, 13.5, 27.25], [3.18, 13.49, 26.88], [1.63, 11.73, 25.98], [3.87, 11.72, 25.61], [0.35, 13.49, 24.86], [2.7, 13.51, 24.33], [1.5, 11.72, 23.65], [3.95, 11.72, 23.24], [0.87, 13.51, 22.39], [3.31, 13.51, 21.94], [2.08, 11.72, 21.3], [4.43, 11.72, 20.83], [0.96, 13.39, 20.04], [3.14, 13.35, 19.56]], "largest_force_eV_per_A": 0.018}, "notes_on_the_results": {"warnings": ["LaBi has few states at its Fermi level, which its faces, strain or doping can therefore move, and it's calculated without spin–orbit coupling. On this k-mesh its slab shows a gap of 0.18 eV, within which that level is unsure, and the standard errors allow half of it."]}, "run_times": ["structure search with the learned potential PET-MAD and D3 (120 atoms): 283 s on 16 vCPUs (AMD EPYC).", "r²SCAN+rVV10 relaxation of a slab in our DFT code, 7 runs (24 to 120 atoms): 31 to 581 s each on 16 vCPUs (AMD EPYC, Intel Xeon).", "r²SCAN+rVV10 single point of a slab in our DFT code, 3 runs (120 atoms): 222 to 304 s each on 60 vCPUs (AMD EPYC, Intel Xeon).", "r²SCAN+rVV10 single point of a slab in our DFT code, 4 runs (24 to 96 atoms): 29 to 405 s each on 16 vCPUs (AMD EPYC, Intel Xeon)."]}